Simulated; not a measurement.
{"formula": "Mg5Ir6Si", "space_group": "Immm", "property": "relaxed structure and formation energy", "method": {"name": "r²SCAN", "program": "our DFT code", "known_error": "On alloys and other crystals with few anions or none in our tests, it missed measured formation enthalpies by 0.05 eV per atom and volumes by 1.5% on average. Its competing phases and elements may have used any of our builds. Put on one zero, their energies agreed within 0.13 meV per atom in nine of ten, but about one magnetic run in fifty ended in another state."}, "notes": ["A learned potential took the relaxation's first steps, and DFT finished it. No distortion of lower symmetry was looked for, except any that an order of spins or orbitals brings, so the crystal may be unstable against one.", "The values with spin–orbit coupling rest on a further run, with no atom moved. All the others leave it out. In our tests on six compounds, our DFT code and VASP differed by 0.01 eV per atom on average in the coupling's effect on the formation energy.", "The hull is built from a list of measured and predicted phases of these elements, in the same method. Most of those were relaxed by a learned potential and then loosely by DFT, which in a few left the potential's cell as it was.", "In our tests the cohesive energies of 22 transition metals missed by 0.4 eV per atom on average, and a compound carries its elements' errors in proportion.", "The states at the Fermi level are averaged over about 0.1 eV.", "A label such as Mg1 counts that element's sites, in the structure's order.", "The formation energy is relative to hcp Mg, fcc Ir and diamond Si.", "Our list of phases has no other structure of this formula, so none was compared."], "structure": {"cell": {"a": 4.314, "b": 6.161, "c": 12.906}, "sites": [["Mg", "2a", 0, 0, 0], ["Mg", "4i", 0, 0, 0.3238], ["Mg", "4j", 0.5, 0, 0.1645], ["Ir", "4h", 0, 0.2286, 0.5], ["Ir", "8l", 0, 0.2612, 0.1587], ["Si", "2d", 0.5, 0, 0.5]], "relaxed_in": "r²SCAN", "before_relaxation": {"source": "a guess, made by putting other elements into another crystal's structure, and relaxing or resizing it with learned potentials", "space_group": "Immm", "cell": {"a": 4.313, "b": 6.172, "c": 12.905}, "sites": [["Mg", "2a", 0, 0, 0], ["Mg", "4i", 0, 0, 0.3245], ["Mg", "4j", 0.5, 0, 0.165], ["Ir", "4h", 0, 0.2298, 0.5], ["Ir", "8l", 0, 0.2618, 0.1583], ["Si", "2d", 0.5, 0, 0.5]]}}, "values": {"formation_energy_eV_per_atom": -0.475, "energy_above_hull_meV_per_atom": 31, "cohesive_energy_eV_per_atom": 5.14, "band_gap_eV": 0.0, "states_at_fermi_level_per_eV_per_atom": 0.39, "unenhanced_sommerfeld_coefficient_mJ_per_K2_per_mol_of_atoms": 0.91, "density_g_per_cm3": 12.62, "volume_Å3_per_atom": 14.29, "magnetic_order": "none", "formation_energy_with_spin_orbit_eV_per_atom": -0.447, "band_gap_with_spin_orbit_eV": 0.0, "states_at_fermi_level_with_spin_orbit_per_eV_per_atom": 0.51, "dimensions_of_bonding": 3, "is_polar": false, "nearest_neighbours_Å": {"Ir–Si": 2.52, "Mg–Ir": 2.6}, "neighbours": {"Mg1": "8 Ir (4 at 2.60 and 4 at 2.73 Å) and 4 Mg at 3.03 Å", "Mg2": "8 Ir (4 at 2.62 and 4 at 2.67 Å) and 4 Mg (2 at 2.98 and 2 at 3.08 Å)", "Mg3": "8 Ir (4 at 2.69, 2 at 2.70 and 2 at 2.72 Å) and 6 Mg (2 at 2.98, 2 at 3.03 and 2 at 3.08 Å)", "Ir1": "2 Si at 2.58 Å, 6 Mg (2 at 2.67, 2 at 2.70 and 2 at 2.73 Å) and 5 Ir (1 at 2.82 and 4 at 2.97 Å)", "Ir2": "1 Si at 2.52 Å, 7 Mg at 2.60 to 2.72 Å and 3 Ir (1 at 2.94 and 2 at 2.97 Å)", "Si": "8 Ir (4 at 2.52 and 4 at 2.58 Å) [cube]"}, "shortest_distances_of_other_pairs_Å": {"Mg–Si": 3.08}, "lowest_mixture_of_other_formulas": [{"formula": "MgIr", "space_group": "Cmce", "share_of_atoms": 0.5, "formation_energy_eV_per_atom": -0.401, "structure_is_from": "the Materials Project"}, {"formula": "Mg2Ir3Si", "space_group": "Cmmm", "share_of_atoms": 0.5, "formation_energy_eV_per_atom": -0.611, "structure_is_by_analogy": true}], "energy_above_that_mixture_meV_per_atom": 31}, "repeats": [{"of": "relaxation and ground state", "report": ["VASP relaxed Mg₅Ir₆Si again in r²SCAN, from our DFT code's structure but with its own starting spins, with VASP's own PAW files and energies of the elements. Our DFT code's values are in brackets.", "It has space group Immm, with a = 4.312 Å (4.314 Å), b = 6.152 Å (6.161 Å), c = 12.901 Å (12.906 Å), and no atom shifted by more than 0.002 Å within the cell.", "Formation energy: −0.486 eV per atom (−0.475).", "Volume: 14.26 Å³ per atom (14.29).", "Gap: 0.00 eV (0.00)."], "run_times": {"this_calculation": ["The learned potential PET-OMat, finite-difference Hessian to precondition DFT's relaxation, 2 runs (12 atoms): 9 to 10 s each on 4 vCPUs (AMD EPYC)."]}}], "notes_on_the_results": {"notes": ["The relaxed crystal is itself among the listed phases, one built by analogy with a form of Ir₆Zn₅Si.", "No lower state came from starting with parallel spins."]}, "run_times": {"relaxation_and_ground_state": ["The learned potential PET-MAD, first guess at the structure, which DFT may not use (12 atoms): 13 s on 4 vCPUs (AMD EPYC).", "Our DFT code, r²SCAN single point, 4 runs (12 atoms): from 8 s (192 k-points, light settings) to 16 s (192 k-points, spin-polarised, light settings) on 4 vCPUs (AMD EPYC), summing to 52 s.", "Our DFT code, r²SCAN single point (12 atoms, 540 k-points): 8 s on 16 vCPUs (AMD EPYC).", "Our DFT code, r²SCAN relaxation, 2 runs (12 atoms): 11 s (240 k-points, 5 steps) and 13 s (540 k-points, 4 steps) on 16 vCPUs (AMD EPYC).", "Our DFT code, r²SCAN single point with band energies (12 atoms, 243 k-points, bands at 220 k-points): 11 s on 16 vCPUs (AMD EPYC).", "Our DFT code, r²SCAN single point with density of states (12 atoms, 135 k-points, 1,080-point k-mesh for the density of states): 13 s on 16 vCPUs (AMD EPYC).", "Our DFT code, r²SCAN+SOC single point with density of states (12 atoms, 135 k-points, 1,080-point k-mesh for the density of states): 29 s on 16 vCPUs (AMD EPYC).", "Together these used 27 vCPU-minutes."]}}